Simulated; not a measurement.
{"material": "amorphous Ta₀.₈Si₀.₂O₁.₄₆N₀.₆₃ on GaN", "family": "amorphous insulators on GaN and silicon carbide", "design": {"channel": "GaN", "host": "Ta", "guest": "Si", "share": 0.2, "nitrogen": 0.3}, "what": "one cell of amorphous Ta₀.₈Si₀.₂O₁.₄₆N₀.₆₃", "formula": "Ta28N22O51Si7", "method": "Quenched from the melt with the learned potential PET-MAD, which also gave the vibrations, and relaxed with its cell in r²SCAN (our DFT code). The gap with vibrations is from one snapshot, so its difference from the gap at rest is noisy. A gap is at Γ. It passes over one filled level for every 20 anions, and up to as many empty ones that are spread over fewer than ten atoms. The optical permittivity is from r²SCAN in VASP.", "check_against_measurements": {"summary": "Barriers for holes were compared with 18 photoemission values from three groups, mostly of simple oxides on GaN. A change of insulator within one group's values was 0.63 eV off, against 1.03 eV for predicting no change, but among the metal oxides alone it was hardly better than predicting no change. Barriers for electrons failed the same check (1.6 eV off, no better than no change), and oxynitrides, the interface's own dipole and the other properties are unchecked.", "properties": {"barrier for holes": {"bar": "missed, with an error in a change of 0.63 eV, where 0.5 was allowed and predicting no change gives 1.03", "least_change_taken_as_resolved": "0.65 eV"}}, "failed": {"barrier for electrons": "an error in a change of 1.63 eV, against a bar of 0.50 and 1.60 for predicting no change"}}, "known_limit": "Against 12 measured cases on GaN and SiC, ten of this method's conduction edges were within about 0.8 eV, as often high as low. MgO's was about 3 eV too low, and that of an oxide of Al and Ti 1.5 eV too high. So a change in the barrier for electrons between insulators was no better than predicting none.", "caveats": ["By our own rule, a cell is partly crystallised if its cations' strongest Bragg peak is over half a perfect crystal's. Glassy ones have 0.15 to 0.4 of it, and some lie between.", "The hybrid's gaps of these glasses can miss those of real films by about 2 eV either way. Silica's is 9.9 eV against a measured 8.9 (Afanas'ev and Stesmans, 2000), and MgO's barriers on GaN are 2.3 eV for holes and 0.1 for electrons, against a measured 1.2 and 2.8 (Supardan and colleagues, 2019)."], "quench_ps": 14.1, "partly_crystallised": false, "density_g_cm3": 6.522, "optical_permittivity_zz": 4.355, "gap_ev": {"r2scan": 3.125, "hse06": 4.008, "dielectric_dependent_pbe0": 4.6, "dielectric_dependent_pbe0_with_vibrations": 4.386}, "cations": {"Si": {"anions_around": 4.0, "median_bond_angstrom": 1.66}, "Ta": {"anions_around": 5.286, "median_bond_angstrom": 1.957}}, "largest_force_left_ev_angstrom": 0.045, "structure_from_learned_potential": {"lattice_angstrom": [[11.828, 0.0, 0.0], [0.0, 11.828, 0.0], [0.0, 0.0, 11.828]], "sites_fractional": [["Ta", 0.2568, 0.131, 0.4788], ["Si", 0.6633, 0.9035, 0.2919], ["Ta", 0.2259, 0.3612, 0.6594], ["N", 0.2843, 0.8254, 0.6423], ["Ta", 0.8973, 0.9906, 0.6176], ["O", 0.4186, 0.6347, 0.2094], ["Ta", 0.6495, 0.5467, 0.8848], ["O", 0.8915, 0.0814, 0.477], ["N", 0.4588, 0.3534, 0.301], ["O", 0.576, 0.3972, 0.5223], ["O", 0.3539, 0.0025, 0.9938], ["Ta", 0.5633, 0.7693, 0.5034], ["O", 0.1427, 0.7007, 0.5448], ["O", 0.6543, 0.4976, 0.7271], ["O", 0.3987, 0.0573, 0.5017], ["O", 0.3206, 0.0062, 0.2112], ["O", 0.8271, 0.6682, 0.3767], ["O", 0.5395, 0.9561, 0.272], ["Si", 0.7282, 0.3034, 0.0242], ["Ta", 0.3053, 0.6942, 0.31], ["Si", 0.1342, 0.1045, 0.7001], ["Ta", 0.8173, 0.1382, 0.354], ["O", 0.7761, 0.0924, 0.6609], ["N", 0.2167, 0.0185, 0.6129], ["Ta", 0.9558, 0.1167, 0.1182], ["N", 0.5144, 0.8421, 0.6412], ["N", 0.6164, 0.9717, 0.0377], ["Ta", 0.31, 0.3712, 0.3883], ["Ta", 0.779, 0.187, 0.79], ["O", 0.3189, 0.538, 0.388], ["N", 0.9342, 0.1808, 0.2641], ["O", 0.8366, 0.2303, 0.0636], ["N", 0.4109, 0.2524, 0.9734], ["O", 0.0681, 0.9999, 0.1757], ["O", 0.7447, 0.4368, 0.9787], ["O", 0.9509, 0.8078, 0.8367], ["O", 0.6621, 0.6512, 0.5302], ["Ta", 0.0711, 0.2983, 0.8992], ["O", 0.4398, 0.7296, 0.4168], ["Ta", 0.5861, 0.7955, 0.9848], ["Ta", 0.4799, 0.9929, 0.1269], ["O", 0.0057, 0.8865, 0.534], ["N", 0.2242, 0.5106, 0.5949], ["O", 0.3424, 0.6462, 0.003], ["N", 0.8174, 0.6117, 0.8812], ["Ta", 0.4818, 0.3029, 0.1345], ["Ta", 0.1313, 0.5528, 0.4559], ["O", 0.2487, 0.7906, 0.1762], ["N", 0.6285, 0.7123, 0.8166], ["O", 0.8352, 0.5771, 0.145], ["O", 0.7722, 0.0477, 0.8742], ["Ta", 0.1644, 0.8705, 0.5259], ["O", 0.333, 0.2995, 0.5268], ["O", 0.7511, 0.0105, 0.2873], ["O", 0.7769, 0.4495, 0.547], ["N", 0.6333, 0.3238, 0.132], ["O", 0.9764, 0.5445, 0.4892], ["O", 0.4764, 0.1493, 0.1656], ["N", 0.4508, 0.815, 0.8773], ["N", 0.5803, 0.6314, 0.0331], ["O", 0.0594, 0.1887, 0.022], ["Ta", 0.2574, 0.6631, 0.6736], ["O", 0.7002, 0.2891, 0.6847], ["O", 0.2036, 0.3779, 0.9513], ["Ta", 0.3839, 0.9644, 0.6398], ["Ta", 0.8022, 0.7571, 0.793], ["Ta", 0.8277, 0.5973, 0.5264], ["N", 0.6926, 0.7898, 0.2115], ["O", 0.149, 0.4027, 0.3946], ["N", 0.3448, 0.3557, 0.7599], ["O", 0.6796, 0.2457, 0.9087], ["O", 0.5041, 0.4777, 0.8872], ["O", 0.8003, 0.8719, 0.6811], ["Si", 0.4462, 0.593, 0.0822], ["Ta", 0.0789, 0.7435, 0.9056], ["Ta", 0.9039, 0.5462, 0.9996], ["O", 0.1504, 0.6364, 0.3202], ["O", 0.8552, 0.9982, 0.0714], ["N", 0.4135, 0.0595, 0.7623], ["O", 0.1557, 0.2116, 0.5974], ["O", 0.6451, 0.5257, 0.3119], ["N", 0.4586, 0.827, 0.0946], ["N", 0.1891, 0.1563, 0.8244], ["O", 0.4144, 0.4559, 0.0822], ["O", 0.7095, 0.2626, 0.3693], ["N", 0.0058, 0.0497, 0.7093], ["Ta", 0.6041, 0.3822, 0.3659], ["Si", 0.7516, 0.9756, 0.9855], ["Si", 0.6708, 0.406, 0.6286], ["Ta", 0.7396, 0.6447, 0.2478], ["N", 0.0271, 0.6441, 0.0152], ["O", 0.1784, 0.8542, 0.9648], ["O", 0.9198, 0.2439, 0.8239], ["O", 0.6591, 0.8693, 0.4276], ["N", 0.2396, 0.8331, 0.3848], ["O", 0.4175, 0.6483, 0.7143], ["Ta", 0.363, 0.394, 0.9126], ["Si", 0.5004, 0.7508, 0.757], ["N", 0.1718, 0.6618, 0.8036], ["O", 0.2643, 0.2222, 0.3399], ["Ta", 0.3339, 0.8086, 0.9953], ["O", 0.9787, 0.4089, 0.9676], ["Ta", 0.1958, 0.9332, 0.2502], ["Ta", 0.3384, 0.1231, 0.8871], ["O", 0.0969, 0.3671, 0.7517], ["O", 0.8557, 0.6625, 0.6621], ["O", 0.7509, 0.8399, 0.9434], ["O", 0.1647, 0.0269, 0.3988]]}, "structure_after_r2scan": {"lattice_angstrom": [[11.521, 0.153, -0.195], [0.153, 11.983, -0.108], [-0.195, -0.108, 11.786]], "sites_fractional": [["Ta", 0.2406, 0.1322, 0.4847], ["Si", 0.6802, 0.8984, 0.2949], ["Ta", 0.2124, 0.3686, 0.6568], ["N", 0.2697, 0.8275, 0.6459], ["Ta", 0.8755, 0.9913, 0.6131], ["O", 0.4263, 0.6326, 0.2168], ["Ta", 0.6614, 0.5397, 0.8733], ["O", 0.887, 0.0948, 0.4866], ["N", 0.4536, 0.3455, 0.2996], ["O", 0.5763, 0.3757, 0.5281], ["O", 0.3483, 0.0024, 0.005], ["Ta", 0.5608, 0.7732, 0.5114], ["O", 0.1364, 0.7028, 0.5348], ["O", 0.6676, 0.4737, 0.7264], ["O", 0.3848, 0.0572, 0.5162], ["O", 0.3401, 0.9979, 0.2388], ["O", 0.7766, 0.6639, 0.3692], ["O", 0.5709, 0.9852, 0.2768], ["Si", 0.7372, 0.3027, 0.0093], ["Ta", 0.3027, 0.6913, 0.3108], ["Si", 0.1142, 0.1122, 0.7021], ["Ta", 0.8224, 0.1282, 0.3478], ["O", 0.7433, 0.0763, 0.6576], ["N", 0.196, 0.0211, 0.6185], ["Ta", 0.9712, 0.1239, 0.1156], ["N", 0.5079, 0.8444, 0.6522], ["N", 0.6248, 0.9793, 0.0429], ["Ta", 0.3008, 0.3625, 0.3825], ["Ta", 0.8024, 0.1753, 0.7791], ["O", 0.3126, 0.5334, 0.3868], ["N", 0.9444, 0.1723, 0.2662], ["O", 0.849, 0.2325, 0.058], ["N", 0.4109, 0.2562, 0.9615], ["O", 0.0862, 0.0055, 0.1652], ["O", 0.7515, 0.4378, 0.9809], ["O", 0.9526, 0.8089, 0.8341], ["O", 0.6454, 0.6489, 0.5493], ["Ta", 0.0763, 0.3056, 0.909], ["O", 0.436, 0.727, 0.4237], ["Ta", 0.6023, 0.7984, 0.0149], ["Ta", 0.4891, 0.0024, 0.1366], ["O", 0.9889, 0.8887, 0.5365], ["N", 0.2097, 0.5125, 0.588], ["O", 0.3522, 0.6537, 0.0077], ["N", 0.8286, 0.6095, 0.882], ["Ta", 0.4784, 0.3024, 0.1252], ["Ta", 0.1249, 0.5553, 0.4409], ["O", 0.2548, 0.7929, 0.1771], ["N", 0.6349, 0.6992, 0.8157], ["O", 0.8395, 0.5859, 0.1524], ["O", 0.7799, 0.049, 0.8741], ["Ta", 0.152, 0.8713, 0.5238], ["O", 0.3184, 0.2991, 0.5256], ["O", 0.7903, 0.9807, 0.2988], ["O", 0.771, 0.4509, 0.5238], ["N", 0.6319, 0.3046, 0.1075], ["O", 0.9646, 0.555, 0.4644], ["O", 0.4481, 0.1547, 0.1575], ["N", 0.4631, 0.8141, 0.8919], ["N", 0.5962, 0.6293, 0.0616], ["O", 0.0848, 0.2043, 0.0376], ["Ta", 0.2508, 0.662, 0.669], ["O", 0.7566, 0.2847, 0.6623], ["O", 0.2132, 0.3986, 0.9505], ["Ta", 0.3719, 0.9634, 0.65], ["Ta", 0.8036, 0.7511, 0.7868], ["Ta", 0.8145, 0.5999, 0.5123], ["N", 0.6873, 0.793, 0.1962], ["O", 0.1376, 0.4062, 0.3774], ["N", 0.3438, 0.3684, 0.7501], ["O", 0.6995, 0.2529, 0.8832], ["O", 0.5067, 0.4955, 0.8883], ["O", 0.7902, 0.8646, 0.6772], ["Si", 0.453, 0.5919, 0.0881], ["Ta", 0.0828, 0.7387, 0.9042], ["Ta", 0.9155, 0.5539, 0.0108], ["O", 0.1451, 0.6397, 0.3081], ["O", 0.8689, 0.0042, 0.0701], ["N", 0.402, 0.0531, 0.7772], ["O", 0.1396, 0.2161, 0.6015], ["O", 0.6412, 0.504, 0.2987], ["N", 0.4675, 0.8384, 0.1116], ["N", 0.1771, 0.159, 0.8282], ["O", 0.4214, 0.4582, 0.0809], ["O", 0.7057, 0.2487, 0.3537], ["N", 0.9724, 0.0734, 0.7111], ["Ta", 0.6027, 0.3721, 0.3687], ["Si", 0.7597, 0.9783, 0.9846], ["Si", 0.689, 0.3924, 0.6179], ["Ta", 0.7052, 0.6345, 0.2177], ["N", 0.0412, 0.6485, 0.023], ["O", 0.183, 0.8508, 0.9569], ["O", 0.9359, 0.2486, 0.8402], ["O", 0.6602, 0.8595, 0.4269], ["N", 0.2353, 0.8299, 0.3869], ["O", 0.4128, 0.6551, 0.7197], ["Ta", 0.3676, 0.4015, 0.9038], ["Si", 0.5023, 0.7516, 0.7662], ["N", 0.1691, 0.6521, 0.799], ["O", 0.2504, 0.2145, 0.3423], ["Ta", 0.3427, 0.8153, 0.0022], ["O", 0.9884, 0.4148, 0.9899], ["Ta", 0.2051, 0.9336, 0.2542], ["Ta", 0.3286, 0.1218, 0.899], ["O", 0.093, 0.3768, 0.7595], ["O", 0.8534, 0.6576, 0.6555], ["O", 0.7549, 0.8435, 0.943], ["O", 0.1544, 0.0218, 0.4025]]}, "run_times": ["r²SCAN and HSE06 on the channel's crystal in our DFT code (4 atoms): 11 s on 16 vCPUs (Intel Xeon).", "melt, quench and vibrations of the glass with PET-MAD, 6 runs (108 atoms): 2,252 to 3,412 s each on 4 vCPUs (AMD EPYC).", "r²SCAN relaxation of the glass in our DFT code, 6 runs (108 atoms): 176 to 829 s each on 16 vCPUs (AMD EPYC, Intel Xeon).", "levels of the glass in our DFT code, once with HSE06 and twice with dielectric-dependent PBE0, 6 runs (108 atoms): 204 to 554 s each on 16 vCPUs (AMD EPYC, Intel Xeon).", "melt and quench of the insulator on the channel with PET-MAD, 10 runs (284 atoms): 505 to 2,742 s each on 16 vCPUs (AMD EPYC, Intel Xeon).", "r²SCAN relaxation of the stack in our DFT code, 10 runs (374 atoms): 469 to 1,177 s each on 16 vCPUs (Intel Xeon)."]}